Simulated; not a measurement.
{"material": "CuS₂ on SiGe(001)", "family": "metallic compounds on silicon and germanium", "design": {"semiconductor": "SiGe", "face": "(001)", "contact": "CuS2"}, "name": "CuS₂ on SiGe(001)", "semiconductor": "SiGe", "semiconductor_face": "(001)", "contact": "CuS2", "contact_structure": "relaxed from COD 9000742", "contact_space_group": "Pa-3", "spin": "none, so any magnetic order is left out", "terminating_element": null, "segregated_element": null, "method": "Periodic cells of alternating semiconductor and contact, each with two interfaces and its own orientation of the contact, which takes the strain. The learned potential PET-MAD chose each cell's endings and arrangement. Our DFT code then relaxed all but the semiconductor's middle in r²SCAN (PAW, 480 eV). A barrier joins r²SCAN's Fermi level to the bulk's HSE06 band edges through the electrostatic potential in that middle, with spin–orbit coupling in the valence edge. It and the interface energy are means of the cell's two interfaces. The interface energy is against the bulk semiconductor and the strained contact, whose strain energy is the learned potential's, at the chemical potentials given, which are in the middle of any range that is left free, and against the pure element for any added atoms. That with no reservoir has each cell at the potentials that favour it least, of those that the two crystals allow. A relaxation has settled once its forces are under 0.12 eV/Å and the next step promises under 0.03 eV, or once they are under 0.35 eV/Å and two steps have gained under 0.03 eV.", "check_against_measurements": {"summary": "This method failed its comparison with measurements on such contacts. Against published barriers of 12 compound contacts on Si and Ge, half of them sputtered nitrides and most with one reading, it was 0.30 eV off (root mean square). The difference between two contacts was 0.36 eV off, which is worse than the 0.26 eV of predicting none, and had the right sign in only 7 of 18 pairs that differ by 0.2 eV or more. Three of the nitrides, including the worst miss, had an amorphous layer at the interface, which the calculation lacks, but it fails without them too. SiGe and interface energies are unchecked. So these values are this method's, and aren't known to be a real contact's.", "properties": {}}, "notes": ["every interface is clean and at 0 K; the search lets the outer 3 to 4 Å of each crystal mix, which for a reactive metal can take up most or all of the contact, as that may be only 11 Å thick", "the search is short and can miss the lowest arrangement, and the barriers have no image lowering or band bending", "the k-mesh is shifted to leave out the zone's centre, so states at a band's very edge aren't sampled; a negative barrier means that the Fermi level lies in the band, and its size is rough", "VASP supplied the band edges' small steps from the k-mesh to the true extrema, and the spin–orbit shift", "SiGe is an ordered crystal, which stands for the alloy with equal parts"], "caution": "Some of these results are doubtful; see the notes after them.", "electron_barrier_eV": 0.52, "hole_barrier_eV": 0.51, "hse06_band_gap_eV": 1.03, "interface_energy_J_per_m2": -0.1, "interface_energy_with_no_reservoir_J_per_m2": -0.07, "values_are": "means over the cells", "cells_without_a_result": 0, "barrier_standard_error_eV": 0.27, "barrier_standard_error_is": "from the difference between a cell's two interfaces", "chemical_potentials_against_the_elements_eV": {"Si": 0.01, "Ge": 0.01, "Cu": -0.28, "S": -0.14}, "cells": [{"contact_face": "(110)", "contact_strains_percent": [1.7, -4.2], "area_angstrom2": 92.2, "formula": "Cu24Ge53S50Si59", "electron_barrier_eV": 0.52, "hole_barrier_eV": 0.51, "interface_energy_J_per_m2": -0.1, "rough_electron_barriers_at_the_semiconductors_upper_and_lower_faces_from_the_field_in_its_middle_eV": [0.79, 0.26], "k_mesh": [6, 2, 1], "largest_force_eV_per_angstrom": 0.073, "relaxation_settled": true, "thickest_mixed_layer_angstrom": 1.9, "contact_atoms": 74, "contact_atoms_over_3.6_angstrom_from_the_semiconductors": 52, "structure_from_the_learned_potential": {"lattice_angstrom": [[3.921, 3.921, 0.0], [-11.762, 11.762, 0.0], [4.099, -7.682, 40.384]], "species": ["S", "S", "S", "S", "Cu", "Cu", "Cu", "Cu", "S", "S", "S", "S", "S", "S", "Si", "S", "Si", "S", "Si", "Si", "Si", "S", "Ge", "Si", "Ge", "Ge", "Ge", "Ge", "Si", "Si", "Si", "Si", "Si", "Si", "Ge", "Ge", "Ge", "Ge", "Ge", "Ge", "Si", "Si", "Si", "Si", "Si", "Si", "Ge", "Ge", "Ge", "Ge", "Ge", "Ge", "Si", "Si", "Si", "Si", "Si", "Si", "Ge", "Ge", "Ge", "Ge", "Ge", "Ge", "Si", "Si", "Si", "Si", "Si", "Si", "Ge", "Ge", "Ge", "Ge", "Ge", "Ge", "Si", "Si", "Si", "Si", "Si", "Si", "Ge", "Ge", "Ge", "Ge", "Ge", "Ge", "Si", "Si", "Si", "Si", "Si", "Si", "Ge", "Ge", "Ge", "Ge", "Ge", "Ge", "Si", "Si", "Si", "Si", "Si", "Si", "Ge", "Ge", "Ge", "Ge", "Ge", "Ge", "Si", "Si", "Si", "Si", "Si", "Si", "Ge", "Ge", "Ge", "Ge", "Ge", "Ge", "Si", "Si", "S", "Si", "Si", "S", "S", "Si", "S", "S", "S", "Cu", "Cu", "Cu", "Cu", "S", "S", "S", "S", "S", "S", "S", "Cu", "Cu", "Cu", "Cu", "S", "S", "S", "S", "S", "S", "Cu", "Cu", "Cu", "Cu", "S", "S", "S", "S", "S", "S", "S", "S", "Cu", "Cu", "Cu", "Cu", "S", "S", "S", "S", "S", "S", "S", "S", "Cu", "Cu", "Cu", "Cu", "S", "S"], "cartesian_positions_angstrom": [[0.606, 2.006, -16.082], [-5.04, 7.728, -15.938], [1.281, 5.532, -15.788], [-4.417, 11.308, -15.5], [-0.244, 4.018, -15.369], [-3.643, 6.122, -15.249], [-9.51, 12.695, -15.04], [-6.398, 10.404, -14.798], [-0.383, 8.13, -14.313], [-7.287, 8.428, -13.984], [-1.016, 3.482, -13.316], [-6.604, 12.129, -13.201], [-9.886, 11.743, -13.024], [2.299, 3.814, -13.031], [-3.018, 4.201, -12.681], [-2.552, 6.364, -12.516], [-4.601, 11.883, -12.29], [-4.239, 9.793, -12.252], [0.465, 4.028, -11.821], [-8.118, 11.794, -11.708], [-11.703, 11.831, -11.697], [-5.087, 5.55, -10.729], [0.292, 6.248, -10.775], [-3.378, 6.771, -10.587], [-8.044, 9.66, -10.555], [0.164, 2.094, -10.383], [-7.889, 13.755, -10.331], [-4.162, 9.07, -10.143], [-1.663, 6.087, -9.16], [-1.873, 2.09, -9.146], [-6.15, 9.634, -9.052], [-5.933, 13.665, -9.014], [-2.238, 9.744, -8.907], [1.99, 2.004, -8.919], [-1.895, 4.047, -7.753], [-5.934, 11.667, -7.684], [1.973, 4.037, -7.658], [-9.8, 11.74, -7.618], [-5.971, 7.796, -7.57], [-1.881, 7.838, -7.552], [-7.919, 7.811, -6.225], [-7.849, 11.749, -6.238], [0.093, 7.874, -6.25], [-3.917, 7.822, -6.251], [-0.007, 0.011, -6.244], [0.007, 3.951, -6.27], [-7.841, 9.802, -4.852], [-7.841, 13.722, -4.852], [-3.921, 5.881, -4.852], [-3.921, 9.802, -4.852], [0.0, 1.96, -4.852], [0.0, 5.881, -4.852], [-5.881, 5.881, -3.465], [-5.881, 9.802, -3.465], [1.96, 5.881, -3.465], [-1.96, 5.881, -3.465], [-9.802, 9.802, -3.465], [1.96, 1.96, -3.465], [-5.881, 7.841, -2.079], [-5.881, 11.762, -2.079], [-1.96, 3.921, -2.079], [-1.96, 7.841, -2.079], [-9.802, 11.762, -2.079], [1.96, 3.921, -2.079], [0.0, 7.841, -0.693], [-3.921, 7.841, -0.693], [0.0, 0.0, -0.693], [0.0, 3.921, -0.693], [-3.921, 11.762, -0.693], [-7.841, 11.762, -0.693], [-3.921, 5.881, 0.693], [-3.921, 9.802, 0.693], [0.0, 1.96, 0.693], [0.0, 5.881, 0.693], [-7.841, 9.802, 0.693], [-7.841, 13.722, 0.693], [1.96, 5.881, 2.079], [-1.96, 5.881, 2.079], [-9.802, 9.802, 2.079], [1.96, 1.96, 2.079], [-5.881, 5.881, 2.079], [-5.881, 9.802, 2.079], [-1.96, 3.921, 3.465], [-1.96, 7.841, 3.465], [-9.802, 11.762, 3.465], [1.96, 3.921, 3.465], [-5.881, 7.841, 3.465], [-5.881, 11.762, 3.465], [0.0, 0.0, 4.852], [0.0, 3.921, 4.852], [-3.921, 11.762, 4.852], [-7.841, 11.762, 4.852], [0.0, 7.841, 4.852], [-3.921, 7.841, 4.852], [-0.009, 1.957, 6.232], [-0.022, 5.875, 6.233], [-7.827, 9.794, 6.252], [-7.844, 13.721, 6.23], [-3.927, 5.882, 6.25], [-3.894, 9.812, 6.26], [1.937, 5.817, 7.6], [1.955, 1.973, 7.611], [-5.888, 13.726, 7.619], [-1.975, 5.889, 7.641], [-5.853, 9.809, 7.65], [-5.859, 5.883, 7.689], [-1.98, 3.864, 8.928], [-9.848, 11.78, 8.982], [-5.917, 11.782, 9.029], [1.959, 3.889, 9.051], [-5.776, 7.866, 9.078], [-1.956, 7.829, 9.097], [-7.809, 7.937, 10.324], [-0.08, 3.784, 10.344], [0.065, 7.756, 10.404], [-7.939, 11.853, 10.406], [-11.744, 11.774, 10.464], [-3.849, 7.878, 10.614], [0.063, 5.723, 11.691], [-8.051, 9.86, 11.692], [-3.902, 10.01, 11.787], [-3.638, 5.737, 11.883], [-8.016, 13.757, 11.87], [-0.052, 1.944, 11.917], [-6.01, 10.036, 12.83], [1.886, 5.021, 13.062], [-1.707, 5.507, 13.102], [-6.026, 13.658, 13.168], [1.849, 2.622, 13.286], [-4.81, 5.003, 13.684], [-5.38, 8.162, 13.707], [-2.558, 10.219, 13.824], [-5.926, 11.719, 14.227], [-9.921, 11.206, 14.621], [1.283, 5.441, 15.093], [-1.088, 5.681, 15.344], [1.151, 3.095, 15.509], [-7.845, 11.357, 15.465], [-4.85, 8.661, 15.814], [-3.162, 10.104, 15.832], [-0.841, 3.672, 16.586], [-6.795, 9.588, 16.491], [-2.077, 6.887, 17.048], [-8.126, 12.966, 17.096], [-10.172, 13.298, 17.144], [-4.15, 7.077, 17.173], [-1.357, 9.025, 17.371], [1.6, 6.223, 17.665], [-11.0, 11.111, 17.464], [-4.233, 12.003, 17.514], [0.092, 4.575, 18.212], [-5.856, 10.514, 18.079], [-3.356, 4.143, 18.615], [-9.21, 10.031, 18.462], [3.317, 3.674, 19.342], [-2.594, 9.474, 19.303], [-7.658, 11.603, 19.255], [-1.712, 5.621, 19.422], [1.194, 2.708, 19.348], [-4.674, 8.486, 19.262], [-0.934, 1.749, 19.493], [-6.798, 7.569, 19.327], [-6.127, 13.126, 20.128], [-0.248, 7.231, 20.288], [-9.481, 12.56, 20.582], [-3.588, 6.644, 20.618], [0.783, 3.992, 21.479], [-5.172, 9.862, 21.235], [-7.091, 14.918, 21.438], [-1.271, 9.062, 21.453], [-4.201, 11.984, 21.319], [1.738, 6.091, 21.659], [-7.167, 10.184, 21.269], [-1.238, 4.282, 21.516], [-8.643, 13.322, 22.281], [-2.856, 7.54, 22.305], [-0.195, 1.024, 22.802], [-6.151, 6.925, 22.632], [-5.455, 12.368, 23.346], [0.367, 6.64, 23.678], [-4.766, 8.654, 23.287], [1.3, 2.69, 23.438], [-7.512, 11.293, 23.432], [-1.696, 5.644, 23.322], [-9.708, 10.458, 23.516], [-3.817, 4.783, 23.76]]}, "structure_relaxed_in_r2scan": {"lattice_angstrom": [[3.921, 3.921, 0.0], [-11.762, 11.762, 0.0], [4.138, -7.709, 40.517]], "species": ["S", "S", "S", "S", "Cu", "Cu", "Cu", "Cu", "S", "S", "S", "S", "S", "S", "Si", "S", "Si", "S", "Si", "Si", "Si", "S", "Ge", "Si", "Ge", "Ge", "Ge", "Ge", "Si", "Si", "Si", "Si", "Si", "Si", "Ge", "Ge", "Ge", "Ge", "Ge", "Ge", "Si", "Si", "Si", "Si", "Si", "Si", "Ge", "Ge", "Ge", "Ge", "Ge", "Ge", "Si", "Si", "Si", "Si", "Si", "Si", "Ge", "Ge", "Ge", "Ge", "Ge", "Ge", "Si", "Si", "Si", "Si", "Si", "Si", "Ge", "Ge", "Ge", "Ge", "Ge", "Ge", "Si", "Si", "Si", "Si", "Si", "Si", "Ge", "Ge", "Ge", "Ge", "Ge", "Ge", "Si", "Si", "Si", "Si", "Si", "Si", "Ge", "Ge", "Ge", "Ge", "Ge", "Ge", "Si", "Si", "Si", "Si", "Si", "Si", "Ge", "Ge", "Ge", "Ge", "Ge", "Ge", "Si", "Si", "Si", "Si", "Si", "Si", "Ge", "Ge", "Ge", "Ge", "Ge", "Ge", "Si", "Si", "S", "Si", "Si", "S", "S", "Si", "S", "S", "S", "Cu", "Cu", "Cu", "Cu", "S", "S", "S", "S", "S", "S", "S", "Cu", "Cu", "Cu", "Cu", "S", "S", "S", "S", "S", "S", "Cu", "Cu", "Cu", "Cu", "S", "S", "S", "S", "S", "S", "S", "S", "Cu", "Cu", "Cu", "Cu", "S", "S", "S", "S", "S", "S", "S", "S", "Cu", "Cu", "Cu", "Cu", "S", "S"], "cartesian_positions_angstrom": [[0.6, 1.972, -16.129], [-5.027, 7.681, -15.974], [1.264, 5.541, -15.81], [-4.403, 11.281, -15.486], [-0.277, 3.992, -15.414], [-3.672, 6.033, -15.325], [-9.544, 12.671, -15.032], [-6.425, 10.438, -14.799], [-0.38, 8.094, -14.265], [-7.303, 8.452, -13.994], [-0.997, 3.489, -13.335], [-6.618, 12.141, -13.196], [-9.902, 11.752, -13.012], [2.279, 3.84, -13.009], [-2.979, 4.209, -12.673], [-2.525, 6.376, -12.476], [-4.605, 11.877, -12.298], [-4.281, 9.781, -12.24], [0.446, 4.039, -11.801], [-8.123, 11.795, -11.698], [-11.716, 11.837, -11.679], [-5.13, 5.585, -10.747], [0.273, 6.254, -10.748], [-3.387, 6.747, -10.562], [-8.035, 9.656, -10.548], [0.148, 2.099, -10.367], [-7.894, 13.756, -10.324], [-4.148, 9.074, -10.117], [-1.672, 6.063, -9.128], [-1.884, 2.08, -9.115], [-6.136, 9.647, -9.036], [-5.933, 13.671, -9.004], [-2.231, 9.745, -8.886], [1.984, 2.005, -8.902], [-1.897, 4.036, -7.729], [-5.93, 11.678, -7.676], [1.972, 4.034, -7.64], [-9.799, 11.74, -7.612], [-5.96, 7.799, -7.563], [-1.875, 7.833, -7.535], [-7.91, 7.807, -6.22], [-7.848, 11.748, -6.235], [0.092, 7.873, -6.232], [-3.914, 7.823, -6.241], [-0.004, 0.01, -6.238], [0.01, 3.951, -6.26], [-7.841, 9.802, -4.852], [-7.841, 13.722, -4.852], [-3.921, 5.881, -4.852], [-3.921, 9.802, -4.852], [0.0, 1.96, -4.852], [0.0, 5.881, -4.852], [-5.881, 5.881, -3.465], [-5.881, 9.802, -3.465], [1.96, 5.881, -3.465], [-1.96, 5.881, -3.465], [-9.802, 9.802, -3.465], [1.96, 1.96, -3.465], [-5.881, 7.841, -2.079], [-5.881, 11.762, -2.079], [-1.96, 3.921, -2.079], [-1.96, 7.841, -2.079], [-9.802, 11.762, -2.079], [1.96, 3.921, -2.079], [0.0, 7.841, -0.693], [-3.921, 7.841, -0.693], [0.0, 0.0, -0.693], [0.0, 3.921, -0.693], [-3.921, 11.762, -0.693], [-7.841, 11.762, -0.693], [-3.921, 5.881, 0.693], [-3.921, 9.802, 0.693], [0.0, 1.96, 0.693], [0.0, 5.881, 0.693], [-7.841, 9.802, 0.693], [-7.841, 13.722, 0.693], [1.96, 5.881, 2.079], [-1.96, 5.881, 2.079], [-9.802, 9.802, 2.079], [1.96, 1.96, 2.079], [-5.881, 5.881, 2.079], [-5.881, 9.802, 2.079], [-1.96, 3.921, 3.465], [-1.96, 7.841, 3.465], [-9.802, 11.762, 3.465], [1.96, 3.921, 3.465], [-5.881, 7.841, 3.465], [-5.881, 11.762, 3.465], [0.0, 0.0, 4.852], [0.0, 3.921, 4.852], [-3.921, 11.762, 4.852], [-7.841, 11.762, 4.852], [0.0, 7.841, 4.852], [-3.921, 7.841, 4.852], [-0.008, 1.96, 6.225], [-0.019, 5.875, 6.225], [-7.834, 9.793, 6.244], [-7.848, 13.721, 6.22], [-3.927, 5.882, 6.243], [-3.901, 9.815, 6.248], [1.939, 5.822, 7.587], [1.956, 1.971, 7.598], [-5.894, 13.726, 7.603], [-1.972, 5.89, 7.627], [-5.859, 9.815, 7.63], [-5.865, 5.888, 7.665], [-1.979, 3.871, 8.904], [-9.85, 11.778, 8.955], [-5.924, 11.783, 9.007], [1.967, 3.893, 9.029], [-5.783, 7.868, 9.045], [-1.964, 7.839, 9.067], [-7.813, 7.937, 10.28], [-0.075, 3.8, 10.3], [0.056, 7.784, 10.361], [-7.943, 11.849, 10.368], [-11.739, 11.781, 10.433], [-3.861, 7.89, 10.578], [0.066, 5.75, 11.62], [-8.044, 9.852, 11.651], [-3.913, 10.016, 11.757], [-3.649, 5.748, 11.84], [-8.014, 13.759, 11.83], [-0.039, 1.97, 11.874], [-6.019, 10.03, 12.798], [1.891, 5.046, 12.984], [-1.708, 5.449, 13.02], [-6.018, 13.628, 13.096], [1.853, 2.667, 13.212], [-4.826, 4.996, 13.631], [-5.349, 8.16, 13.676], [-2.556, 10.24, 13.795], [-5.928, 11.711, 14.192], [-9.921, 11.166, 14.56], [1.298, 5.446, 15.032], [-1.05, 5.644, 15.205], [1.103, 3.129, 15.434], [-7.848, 11.376, 15.393], [-4.862, 8.646, 15.807], [-3.208, 10.137, 15.789], [-0.839, 3.718, 16.613], [-6.777, 9.635, 16.51], [-2.034, 6.902, 16.858], [-8.206, 13.047, 16.934], [-10.234, 13.284, 17.006], [-4.082, 7.008, 17.059], [-1.284, 8.985, 17.325], [1.658, 6.259, 17.733], [-11.047, 11.121, 17.367], [-4.221, 12.085, 17.535], [0.076, 4.639, 18.242], [-5.887, 10.623, 18.08], [-3.377, 4.167, 18.642], [-9.269, 10.095, 18.458], [3.296, 3.678, 19.244], [-2.628, 9.459, 19.195], [-7.662, 11.536, 19.356], [-1.696, 5.538, 19.558], [1.177, 2.767, 19.462], [-4.655, 8.454, 19.472], [-0.91, 1.749, 19.514], [-6.762, 7.566, 19.313], [-6.205, 13.17, 20.111], [-0.288, 7.261, 20.3], [-9.484, 12.557, 20.621], [-3.581, 6.611, 20.681], [0.819, 4.015, 21.557], [-5.147, 9.866, 21.275], [-7.03, 14.883, 21.543], [-1.317, 9.055, 21.445], [-4.174, 11.943, 21.382], [1.82, 6.059, 21.76], [-7.184, 10.124, 21.32], [-1.233, 4.251, 21.639], [-8.602, 13.286, 22.295], [-2.822, 7.524, 22.348], [-0.133, 0.989, 22.92], [-6.111, 6.896, 22.725], [-5.441, 12.335, 23.428], [0.36, 6.642, 23.807], [-4.755, 8.655, 23.352], [1.337, 2.7, 23.519], [-7.468, 11.228, 23.45], [-1.694, 5.688, 23.407], [-9.666, 10.436, 23.63], [-3.754, 4.788, 23.935]]}}], "notes_on_the_results": {"notes": ["in its cell the two crystals have mixed, so the interface isn't abrupt: the barrier there is that of the mixed layer found, and not of the contact's own crystal and face, and the interface energy includes the heat of that reaction, as far as this thin cell and short search let it go"]}, "run_times": ["structure search with the learned potential PET-MAD, 3 runs (124 to 190 atoms): 689 to 978 s each on 16 vCPUs (AMD EPYC).", "r²SCAN relaxation in our DFT code (186 atoms): 318 s on 16 vCPUs (AMD EPYC).", "r²SCAN single point in our DFT code (186 atoms): 2,952 s on 16 vCPUs (Intel Xeon)."]}